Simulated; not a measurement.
{"property": "formation energy and charge levels of a defect in a 2D semiconductor or insulator", "host": "monolayer MoSe₂ (2H)", "formula": "MoSe2", "defect": "Cr on a site of Se", "symbol": "Cr_Se", "series": ["Atoms on a site of Se, in monolayer MoSe₂, with what is put in changing", "Monolayers with Cr on the site of an anion, with the host changing"], "method": "Plane-wave PAW DFT in our DFT code, on a free-standing monolayer that repeats only in its plane, with no symmetry and no vibrations. r²SCAN+rVV10 made 89 rough relaxations in a cell of 48 sites at one k-point, from different sites, remade bonds, random moves and net spins, and from the lowest neutral shapes among 120 relaxations in the learned potential PET-MAD and in another. r²SCAN+rVV10 relaxed the lowest few at each charge in the main cell of 108 sites at Γ, and HSE06, which has no dispersion here, relaxed the lowest few of those, and each charge's shape at the next. r²SCAN+rVV10 also tried HSE06's lowest. rev-vdW-DF2 relaxed only r²SCAN+rVV10's lowest, or failing that HSE06's. Each of these three functionals has its own lattice, which is held. Forces were brought under 0.025 eV/Å. The charges from −2 to +2 were tried. The screened hybrid is a single point on HSE06's structure. It is r²SCAN with a share of exact exchange that follows the sheet's calculated screening, from 6% at short range to 100% at long range. Spin–orbit coupling is only in the values that name it, which are single points with any moment along the normal. Each listed charge's lowest state in the main cell was tested by our DFT code's search for lower electronic states. A charged cell is corrected to a lone defect by our own form of the dielectric-slab correction (after Komsa and others, Phys. Rev. X 4, 031044), with r²SCAN+rVV10's static polarisabilities and the far atoms' potentials.", "lab_check_and_known_error": "This kind missed its lab check for levels, sites and ionisation energies, and passed it for the type of doping. The levels were measured by tunnelling in Mo and W dichalcogenides on substrates, while these sheets are free, and are themselves uncertain by 0.1 to 0.35 eV. With spin–orbit shifts added, HSE06's one-electron levels missed 21 measured depths by 0.30 eV on average (14% of the gap, against a mark of 10%), mostly by being shallower, and ordered 87% of clearly different pairs rightly. Its charge transition levels missed 12 by 0.29 eV (15%), the screened hybrid's by 0.27 (14%), and both ordered only 55% rightly. HSE06 had the measured type of doping in 24 of 26 cases, and the site, shape or spin in 10 of 14, some of them measured on thicker crystals, and two hosts' ionisation energies missed by 3% on average. Before doubtful measurements were set aside those were 25 of 29, 10 of 15 and, for three hosts, 6%. No formation energy was checked against a measurement. In r²SCAN+rVV10, and mostly in Mo and W dichalcogenides, a cell about twice as large moved formation energies and levels by 0.02 eV on average (under 1% of the mean energy or gap), though a shallow carrier's can move by 0.2. In that functional VASP repeated 49 formation energies to 0.02 eV on average (0.7% of their mean size), and 99 levels to under 0.01 eV (0.3% of the gap). In 59 cases from across this kind, a search with three times the starts found an HSE06 state that was over 0.1 eV lower (4% of a typical gap) at 10 of 195 charges, by up to 0.85 eV, though at none in a Mo or W dichalcogenide.", "definitions": "A defect counts as named while its guests stay near their sites and no other atom leaves its own by most of a bond. Other defects of the same atoms, such as swaps, weren't searched in full. Charge transition levels are thermodynamic, between the lowest shapes and spins found at each charge, and include the weakly screened energy of charging a sheet in vacuum. Of the band gaps, only the screened hybrid's and G₀W₀'s have that energy too, so a level just beyond another method's edge (a negative depth) can be inside a free sheet's gap. The screened hybrid's depths can be a few tenths of an eV too large, as its gap is mostly wider than G₀W₀'s and lacks spin–orbit coupling. A substrate or a dielectric would narrow the gap, and make donors and acceptors shallower. A carrier spreads over the cell if its mean weight on the outer half of the atoms is over 60% of that on all. A charge that is only such a carrier isn't counted, and a method that doesn't hold a charge has no value for its levels. A defect that is positive at mid-gap acts as a donor, and one that is negative as an acceptor, while a neutral one may still be a deep trap. There two charges are given where a level lies within 0.1 eV, and a neutral defect's spread carrier counts as given up. The screening length is 2π times the in-plane polarisability. One-electron levels are Kohn–Sham eigenvalues above that method's valence band, aligned by the far atoms with no charge correction. They're among the ten bands on either side of the last filled one, less those that spread over the cell. Without spin or spin–orbit coupling each holds two electrons. HSE06's solid reservoirs have r²SCAN+rVV10's cells, which are scaled to its own minimum unless they hold layers, chains or molecules. In a limit that is rich in one of the host's elements, the monolayer sets the other's, and no further compound is considered. A method in which the monolayer is unstable against its elements has no such limits. Heights count from the bent sheet, and nearest atoms are in Å from the defect's middle, with z along the normal. Moments are Hirshfeld's. A small v is a vacancy.", "notes": ["The functionals differ over magnetic metals, and HSE06 suits them least, so formation energies from metallic Cr are less sure, though the levels don't rest on that. In HSE06, r²SCAN+rVV10 and rev-vdW-DF2 that metal has 3.2, 2.4 and 0.7 μB, and a cohesion of 2.8, 3.7 and 4.3 eV an atom.", "Cr_Se(0) has opposed moments in HSE06, which favours them, so it may be a broken-symmetry stand-in for the true spin state. Its largest moment is 4.3 μB there, and 4.1 in r²SCAN+rVV10.", "Cr_Se(-1) has opposed moments in HSE06, which favours them, so it may be a broken-symmetry stand-in for the true spin state. Its largest moment is 4.2 μB there, and 3.9 in r²SCAN+rVV10.", "At the charge +2, HSE06 didn't hold a further hole at the defect.", "At the charge -2, HSE06 didn't hold a further electron at the defect."], "host_values": {"lattice_constants_Å": {"HSE06": [3.281], "r²SCAN+rVV10": [3.304], "rev-vdW-DF2": [3.304]}, "bonds_in_HSE06_Å": {"Mo–Se": [2.51]}, "band_gap_eV": {"HSE06": 1.98, "screened hybrid": 2.44, "r²SCAN+rVV10": 1.57, "rev-vdW-DF2": 1.49, "r²SCAN+rVV10 with spin–orbit coupling": 1.46, "G₀W₀ from r²SCAN, on HSE06's structure": 2.18}, "valence_band_from_the_vacuum_eV": {"HSE06": -5.72, "screened hybrid": -5.99, "r²SCAN+rVV10": -5.58, "rev-vdW-DF2": -5.53, "r²SCAN+rVV10 with spin–orbit coupling": -5.48}, "static_screening_length_in_r²SCAN+rVV10_Å": 49.5, "carriers_trapped_by_the_perfect_sheet": {"about": "In the same cells and methods, the sheet with no defect was searched for a pair of holes or of electrons that traps itself, from joined atoms and broken bonds, and in HSE06 for a single carrier, from a few distortions. A positive depth means that they are lower trapped than in the band, and a negative one that the state is metastable. No barrier to trapping was calculated, and none of this was checked against a measurement.", "states": [{"carriers": "an electron", "structure_in_HSE06": "No bond is made or broken. The largest moment is 0.53 μB, on Mo.", "transition": "(0/-1)", "below_the_conduction_band_eV": {"HSE06": -0.29, "screened hybrid": -0.07}}]}, "formation_energy_eV_per_formula_unit": {"HSE06": -2.31, "r²SCAN+rVV10": -2.05, "rev-vdW-DF2": -1.85}}, "formation_energy_when_neutral_eV": {"from bcc Cr and solid Se (P3_121)": {"HSE06": 3.18, "r²SCAN+rVV10": 3.7, "rev-vdW-DF2": 4.08}, "on the two limits": "They are lower bounds, since a guest's own compounds with the host's elements may form first, which can raise them by several eV.", "Mo-rich, with Cr from bcc Cr": {"HSE06": 2.02, "r²SCAN+rVV10": 2.67, "rev-vdW-DF2": 3.16}, "Se-rich, with Cr from bcc Cr": {"HSE06": 3.18, "r²SCAN+rVV10": 3.7, "rev-vdW-DF2": 4.08}}, "charge_with_the_Fermi_level_at_mid_gap": {"HSE06": "0", "screened hybrid": "0", "r²SCAN+rVV10": "0", "rev-vdW-DF2": "0"}, "charges_stable_within_the_gap": {"HSE06": [1, 0, -1], "screened hybrid": [1, 0, -1]}, "charge_transition_levels": [{"transition": "(+1/0)", "from_the_vacuum_eV": {"HSE06": -5.33, "screened hybrid": -5.36, "r²SCAN+rVV10": -5.41, "rev-vdW-DF2": -5.45, "r²SCAN+rVV10 with spin–orbit coupling": -5.4}, "above_the_valence_band_eV": {"HSE06": 0.39, "screened hybrid": 0.62, "r²SCAN+rVV10": 0.17, "rev-vdW-DF2": 0.08, "r²SCAN+rVV10 with spin–orbit coupling": 0.08}, "below_the_conduction_band_eV": {"HSE06": 1.59, "screened hybrid": 1.81, "r²SCAN+rVV10": 1.4, "rev-vdW-DF2": 1.41, "r²SCAN+rVV10 with spin–orbit coupling": 1.38}}, {"transition": "(0/-1)", "from_the_vacuum_eV": {"HSE06": -4.51, "screened hybrid": -4.5, "r²SCAN+rVV10": -4.54, "rev-vdW-DF2": -4.55, "r²SCAN+rVV10 with spin–orbit coupling": -4.53}, "above_the_valence_band_eV": {"HSE06": 1.22, "screened hybrid": 1.49, "r²SCAN+rVV10": 1.04, "rev-vdW-DF2": 0.98, "r²SCAN+rVV10 with spin–orbit coupling": 0.95}, "below_the_conduction_band_eV": {"HSE06": 0.76, "screened hybrid": 0.95, "r²SCAN+rVV10": 0.53, "rev-vdW-DF2": 0.51, "r²SCAN+rVV10 with spin–orbit coupling": 0.51}}], "agreement_of_the_methods": "HSE06, r²SCAN+rVV10 and rev-vdW-DF2 agree on the sign of the formation energy from the elements, and span 0.90 eV, or 22% of the largest. HSE06, screened hybrid, r²SCAN+rVV10 and rev-vdW-DF2 agree on its charge at mid-gap. From the vacuum, the 4 functionals' (+1/0) levels span 0.12 eV, or 6% of HSE06's gap. From the vacuum, the 4 functionals' (0/-1) levels span 0.05 eV, or 3% of HSE06's gap.", "states": [{"charge": 1, "method": "HSE06", "net_spin_μB": 5, "structure": "One Cr lies 0.52 Å outwards from a site of Se, with 3 Mo at 2.88 (×2) and 2.89 Å.", "largest_moments_μB": ["Cr 4.40", "Mo 0.09", "Mo 0.09", "Mo 0.09"], "Bader_charges_e": ["Cr +0.66"], "one_electron_levels_in_the_gap_eV": {"HSE06": ["1.44 (×2): up, empty, 60% on Mo, 24% on Se, 16% on Cr", "1.13 (×2): down, empty, 66% on Mo, 27% on Se, 8% on Cr"], "r²SCAN+rVV10 with spin–orbit coupling": ["0.56 (×2): empty", "0.95 (×2): empty"]}, "charge_correction_eV": 0.79, "nearest_atoms": ["Cr 0.00 0.00 2.10", "Mo -1.60 0.92 -0.12", "Mo -0.01 -1.83 -0.12", "Mo 1.57 0.92 -0.12", "Se 3.17 0.00 1.59", "Se -1.60 2.77 1.59", "Se 1.58 -2.75 1.59", "Se 1.57 2.77 1.59", "Se -3.20 0.00 1.59", "Se -1.61 -2.75 1.59", "Se -0.01 0.01 -1.80"]}, {"charge": 0, "method": "HSE06", "net_spin_μB": 4, "structure": "One Cr lies 0.38 Å outwards and 0.21 Å sideways from a site of Se, with 3 Mo at 2.76 (×2) and 2.89 Å and 2 Se at 3.01 and 3.03 Å.", "largest_moments_μB": ["Cr 4.28", "Mo -0.46", "Mo -0.43", "Mo 0.27", "Mo 0.14"], "Bader_charges_e": ["Cr +0.64"], "one_electron_levels_in_the_gap_eV": {"HSE06": ["1.73: up, empty, 63% on Mo, 22% on Se, 15% on Cr", "1.89: up, empty, 60% on Mo, 27% on Se, 13% on Cr", "0.31: down, filled, 64% on Mo, 29% on Se, 7% on Cr", "1.37: down, empty, 67% on Mo, 25% on Se, 8% on Cr"], "r²SCAN+rVV10 with spin–orbit coupling": ["0.27: filled", "0.82: empty", "1.25: empty", "1.38: empty"]}, "nearest_atoms": ["Cr 0.00 0.00 1.96", "Mo -0.02 -2.02 -0.11", "Mo -1.67 0.69 -0.15", "Mo 1.64 0.70 -0.15", "Se 1.58 2.54 1.58", "Se -1.61 2.53 1.58", "Se 1.59 -2.95 1.59", "Se -1.62 -2.95 1.59", "Se 3.20 -0.22 1.59", "Se -3.23 -0.22 1.59", "Se -0.01 -0.20 -1.79"], "next_states_found": [{"higher_by_eV": {"HSE06": 0.4}, "net_spin_μB": 6, "structure": "One Cr lies 0.52 Å outwards and 0.07 Å sideways from a site of Se, with 3 Mo at 2.82, 2.94 and 2.96 Å."}]}, {"charge": -1, "method": "HSE06", "net_spin_μB": 3, "structure": "One Cr lies 0.25 Å outwards from a site of Se, with 3 Mo at 2.74 Å.", "largest_moments_μB": ["Cr 4.16", "Mo -0.56", "Mo -0.56", "Mo -0.56", "Mo 0.16", "Mo 0.16", "Mo 0.16"], "Bader_charges_e": ["Cr +0.61"], "one_electron_levels_in_the_gap_eV": {"HSE06": ["0.02: up, filled, 46% on Mo, 28% on Cr, 27% on Se", "0.15 (×2): up, filled, 72% on Mo, 23% on Se, 5% on Cr", "0.44 (×2): down, filled, 65% on Mo, 28% on Se, 8% on Cr"], "r²SCAN+rVV10 with spin–orbit coupling": ["0.12: filled", "0.23 (×2): filled", "0.25: filled", "0.46 (×2): filled"]}, "charge_correction_eV": 0.68, "nearest_atoms": ["Cr 0.00 0.00 1.82", "Mo -1.65 0.95 -0.16", "Mo 0.00 -1.90 -0.16", "Mo 1.64 0.95 -0.16", "Se -1.60 2.77 1.58", "Se 1.60 -2.76 1.58", "Se 3.19 0.00 1.58", "Se 1.59 2.77 1.58", "Se -3.20 -0.01 1.58", "Se -1.61 -2.76 1.58", "Se 0.00 0.00 -1.78"], "next_states_found": [{"higher_by_eV": {"HSE06": 0.57}, "net_spin_μB": 5, "structure": "One Cr lies 0.39 Å outwards and 0.22 Å sideways from a site of Se, with 3 Mo at 2.76 (×2) and 3.00 Å and 2 Se at 3.02 Å. Its moments are opposed (a broken-symmetry state), so this isn't a true gap between multiplets."}]}], "lowest_neutral_shapes_of_the_search": [{"method": "r²SCAN+rVV10, roughly, in the small cell", "above_the_lowest_eV": 0.0, "net_spin_μB": 4, "structure": "One Cr lies 0.30 Å outwards and 0.27 Å sideways from a site of Se, with 3 Mo at 2.71 (×2) and 2.88 Å and 2 Se at 2.98 Å."}, {"method": "r²SCAN+rVV10, roughly, in the small cell", "above_the_lowest_eV": 2.04, "net_spin_μB": 0, "structure": "One Cr lies 0.14 Å sideways from a site of Se, with 3 Mo at 2.45 (×2) and 2.59 Å and 2 Se at 3.06 Å."}], "run_times": ["r²SCAN+rVV10 single point in our DFT code (48 atoms): 16 s on 4 vCPUs (AMD EPYC).", "r²SCAN+rVV10 rough relaxations of the search, up to eight in turn, in our DFT code, 23 runs (48 atoms): 56 to 4,653 s each on 4 vCPUs (AMD EPYC, Intel Xeon).", "relaxations with a learned potential, and not DFT (48 atoms): 8 s on one shared H100.", "relaxations with the learned potential PET-MAD, and not DFT (48 atoms): 110 s on 16 vCPUs (AMD EPYC).", "r²SCAN+rVV10 single point in our DFT code, 5 runs (108 atoms): 37 to 252 s each on 16 vCPUs (AMD EPYC, Intel Xeon).", "r²SCAN+rVV10 relaxation in our DFT code, 11 runs (108 atoms): 114 to 651 s each on 16 vCPUs (AMD EPYC, Intel Xeon).", "HSE06 single point in our DFT code (108 atoms): 18 s on one H200.", "HSE06 relaxation in our DFT code, 11 runs (108 atoms): 17 to 32 s each on one H100.", "HSE06 search for a lower electronic state in our DFT code, 3 runs (108 atoms): 49 to 116 s each on one H100.", "r²SCAN+rVV10 search for a lower electronic state in our DFT code, 3 runs (108 atoms): 334 to 594 s each on 16 vCPUs (Intel Xeon).", "screened hybrid single point in our DFT code (108 atoms): 23 s on one H200.", "screened hybrid single point with a search for a lower electronic state in our DFT code, 3 runs (108 atoms): 107 to 112 s each on one H100.", "rev-vdW-DF2 single point in our DFT code (108 atoms): 30 s on 16 vCPUs (AMD EPYC).", "rev-vdW-DF2 relaxation with a search for a lower electronic state in our DFT code, 3 runs (108 atoms): 146 to 470 s each on 16 vCPUs (AMD EPYC, Intel Xeon).", "r²SCAN+rVV10 spin–orbit single point in our DFT code (108 atoms): 14 s on one H200.", "r²SCAN+rVV10 spin–orbit single point with a search for a lower electronic state in our DFT code, 3 runs (108 atoms): 39 to 40 s each on one H100."]}